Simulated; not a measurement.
{"formula": "Ca2Ta2O7", "space_group": "Cmcm", "property": "relaxed structure and formation energy", "method": {"name": "r²SCAN", "program": "dft", "known_error": "On oxides and halides in our tests, it missed measured formation enthalpies by 0.07 eV per atom and volumes by 1% on average. Its competing phases and elements may have used any of our builds. Put on one zero, their energies agreed within 0.13 meV per atom in nine of ten, but about one magnetic run in fifty ended in another state."}, "notes": ["A learned potential took the relaxation's first steps, and DFT finished it. No distortion of lower symmetry was looked for, except any that an order of spins or orbitals brings, so the crystal may be unstable against one.", "The values with spin–orbit coupling rest on a further run, with no atom moved. All the others leave it out.", "The hull is built from a list of measured and predicted phases of these elements, in the same method. Most of those were relaxed by a learned potential and then loosely by DFT, which in a few left the potential's cell as it was.", "In our tests the cohesive energies of 22 transition metals missed by 0.4 eV per atom on average, and a compound carries its elements' errors in proportion.", "A label such as Ca1 counts that element's sites, in the structure's order.", "The formation energy is relative to fcc Ca, bcc Ta and O₂ molecules.", "In a wide-gap oxide of Ti, V, Nb, Ta, Mo or W, the gap in r²SCAN is typically 0 to 15% below the measured edge of absorption, by our tests."], "caution": "Some of these results are doubtful; see the notes after them.", "structure": {"cell": {"a": 3.892, "b": 27.05, "c": 5.585}, "sites": [["Ca", "4c", 0, 0.2808, 0.25], ["Ca", "4c", 0, 0.5566, 0.25], ["Ta", "4c", 0, 0.1603, 0.25], ["Ta", "4c", 0, 0.9457, 0.25], ["O", "4a", 0, 0, 0], ["O", "4c", 0, 0.454, 0.25], ["O", "4c", 0, 0.6485, 0.25], ["O", "8f", 0, 0.099, 0.0142], ["O", "8f", 0, 0.2079, 0.0048]], "relaxed_in": "r²SCAN", "before_relaxation": {"source": "a guess, made by putting other elements into another crystal's structure, and relaxing or resizing it with learned potentials", "space_group": "Cmcm", "cell": {"a": 3.887, "b": 27.017, "c": 5.577}, "sites": [["Ca", "4c", 0, 0.2814, 0.25], ["Ca", "4c", 0, 0.5565, 0.25], ["Ta", "4c", 0, 0.1605, 0.25], ["Ta", "4c", 0, 0.9457, 0.25], ["O", "4a", 0, 0, 0], ["O", "4c", 0, 0.4544, 0.25], ["O", "4c", 0, 0.6487, 0.25], ["O", "8f", 0, 0.0988, 0.0146], ["O", "8f", 0, 0.2081, 0.0043]]}}, "values": {"formation_energy_eV_per_atom": -3.292, "energy_above_hull_meV_per_atom": 36, "cohesive_energy_eV_per_atom": 6.92, "band_gap_eV": 3.42, "gap_is_direct": false, "least_direct_gap_eV": 3.43, "density_g_per_cm3": 6.26, "volume_Å3_per_atom": 13.36, "magnetic_order": "none", "formation_energy_with_spin_orbit_eV_per_atom": -3.289, "band_gap_with_spin_orbit_eV": 3.39, "least_direct_gap_with_spin_orbit_eV": 3.4, "dimensions_of_bonding": 3, "is_polar": false, "nearest_neighbours_Å": {"Ta–O": 1.88, "Ca–O": 2.4}, "neighbours": {"Ca1": "6 O (2 at 2.40 and 4 at 2.43 Å)", "Ca2": "12 O at 2.49 to 2.84 Å [CaO₁₂ cuboctahedron]", "Ta1": "6 O (2 at 1.88, 2 at 1.97 and 2 at 2.12 Å) [TaO₆ octahedron, uneven bonds, angles 77 to 96°]", "Ta2": "6 O (2 at 1.91, 2 at 1.96 and 2 at 2.03 Å) [TaO₆ octahedron, angles 85 to 101°]", "O1": "2 Ta at 2.03 Å (180° apart) and 4 Ca at 2.84 Å", "O2": "2 Ta at 1.96 Å (167° apart) and 3 Ca (1 at 2.78 and 2 at 2.81 Å)", "O3": "2 Ta at 1.97 Å (161° apart) and 1 Ca at 2.49 Å", "O4": "2 Ta at 1.91 and 2.12 Å (168° apart) and 2 Ca at 2.61 Å", "O5": "1 Ta at 1.88 Å and 3 Ca (1 at 2.40 and 2 at 2.43 Å)"}, "shortest_distances_of_other_pairs_Å": {"Ca–Ta": 3.26, "Ca–Ca": 3.79, "Ta–Ta": 3.89}, "lowest_mixture_of_other_formulas": [{"formula": "Ca5Ta4O15", "space_group": "P-3c1", "share_of_atoms": 0.727, "formation_energy_eV_per_atom": -3.33, "structure_is_by_analogy": true}, {"formula": "CaTa2O6", "space_group": "Pnma", "share_of_atoms": 0.273, "formation_energy_eV_per_atom": -3.29, "structure_is_from": "the Materials Project"}], "energy_above_that_mixture_meV_per_atom": 27}, "measured": ["Measured on Ca2Ta2O7 (Fd-3m): volume 12.67 Å³/atom (diffraction)."], "notes_on_the_results": {"notes": ["Through its 6 O, Ca1 shares edges with 6 Ca and 1 Ta, and corners with 4 Ta. Through its 12 O, Ca2 shares faces with 4 Ca and 8 Ta, and corners with 6 Ca. Through its 6 O, Ta1 shares faces with 2 Ca, an edge with 1 Ca, and corners with 4 Ca and 4 Ta (Ta–O–Ta 161 to 168°). Through its 6 O, Ta2 shares faces with 6 Ca, and corners with 6 Ta (Ta–O–Ta 167 to 180°).", "The crystal lies 36 meV per atom above another structure of this formula, one built by analogy with a form of Ca₂Nb₂O₇, in space group P2_1. That structure has a formation energy of −3.328 eV per atom and 12.8 Å³ per atom, and is listed with 44 atoms in its primitive cell. On its own mesh of k-points, that structure's gap is 4.0 eV in r²SCAN.", "Another structure of this formula, a measured one (COD 1001177) in space group Fd-3m, lies 21 meV per atom below the crystal.", "The relaxed crystal is itself among the listed phases, one built by analogy with a form of Sr₂Ta₂O₇.", "No moments survive from a start with parallel spins.", "The band gap is indirect, from a point near k = (0.35, 0, 0) to Γ. The least direct gap lies at Γ. Here k is in the reciprocal axes of the conventional cell."]}, "run_times": {"relaxation_and_ground_state": ["The learned potential PET-MAD, first guess at the structure, which DFT may not use (22 atoms): 17 s on 4 vCPUs (AMD EPYC).", "r²SCAN single point, 2 runs (22 atoms): 6 s (20 k-points) and 24 s (40 k-points, spin-polarised) on 4 vCPUs (AMD EPYC).", "r²SCAN single point (22 atoms, 160 k-points): 13 s on 16 vCPUs (AMD EPYC).", "r²SCAN relaxation (22 atoms, 40 k-points, 9 steps): 11 s on 16 vCPUs (AMD EPYC).", "r²SCAN single point with band energies (22 atoms, 40 k-points, bands at 63 k-points): 18 s on 16 vCPUs (AMD EPYC).", "r²SCAN single point with band energies (22 atoms, 40 k-points, bands at 22 k-points): 16 s on 4 vCPUs (AMD EPYC).", "r²SCAN+SOC single point with band energies (22 atoms, 20 k-points, bands at 10 k-points): 15 s on 16 vCPUs (AMD EPYC).", "Together these used 19 vCPU-minutes."]}}